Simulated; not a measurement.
{"formula": "LaHfSb", "space_group": "I4/mmm", "property": "magnetic ground state among collinear orders", "method": {"name": "r²SCAN+rVV10", "program": "dft", "known_error": "On metals with no moment on V to Ni or in an f shell in our tests, it told rightly whether a magnet has a net moment or is an antiferromagnet in 4 of 7, gave moments to 7 of 18 that have no magnetic order, and made weak magnets' moments several times too large. Its competing phases and elements may have used any of our builds. Put on one zero, their energies agreed within 0.13 meV per atom in nine of ten, but about one magnetic run in fifty ended in another state."}, "notes": ["The moments are spins alone, and a site's is that within a sphere whose radius is about 0.4 of its atom's shortest bond.", "The values with spin–orbit coupling rest on a further run, with no atom moved and the spins started along c. All the others leave it out.", "r²SCAN+rVV10 can give a metal moments that are too large, or that the real one lacks, and can choose the wrong order."], "caution": "Some of these results are doubtful; see the notes after them.", "structure": {"cell": {"a": 4.344, "c": 17.514}, "sites": [["La", "4e", 0, 0, 0.178], ["Hf", "4c", 0, 0.5, 0], ["Sb", "4e", 0, 0, 0.3806]], "relaxed_in": "r²SCAN+rVV10", "starting_structure": "a calculated one from the Alexandria database"}, "values": {"magnetic_order": "antiferromagnetic", "kind_of_order_is_decided_in_this_method": false, "net_moment_μB_per_formula_unit": 0.0, "site_moments_μB": {"La": [0.2, -0.2]}, "with_spin_orbit": {"sizes_of_spin_moments_μB": {"La": 0.2}}, "without_it_on_the_same_k_points": {"sizes_of_spin_moments_μB": {"La": 0.2}}, "list_of_orders": [{"order": "parallel spins", "energy_meV_per_magnetic_atom": 0}, {"order": "the ground state's order (spins opposed in all of the La–La pairs at 6.23 Å)", "energy_meV_per_magnetic_atom": 0.8}, {"order": "spins opposed in all of the other Hf–Hf pairs at 4.34 Å (0.1 μB on La and 0.2 μB on only half of the Hf)", "energy_meV_per_magnetic_atom": 20}]}, "ground_state": {"method": "r²SCAN+rVV10", "program": "dft", "energy_above_hull_meV_per_atom": 171}, "notes_on_the_results": {"notes": ["By their coarse meshes of k-points, the list's energies can be several meV off.", "The magnetic order is undecided, since the lowest states are too close to rank with confidence. One of them has a net moment of 0.4 μB per formula unit, and the values are for another. Spins are parallel out to 6.14 Å, and opposed in all of the La–La pairs at 6.23 Å and in none at 7.32 Å. The spins form (001) layers 2.5 to 6.2 Å apart, two up and two down.", "This is the lowest state found from nine collinear starts. The list's distances and energies, per La, are from rougher runs with fewer k-points, on the structure relaxed from parallel spins. With the full k-points, and relaxed only where that promised a gain, this state lies 3.9 meV per La below parallel spins. Relaxing this order promised next to no gain, so its structure is the one to which the parallel start relaxed. The list leaves out the state without moments, which lies at +48."]}}